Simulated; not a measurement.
{"formula": "Sc3SnC", "space_group": "Pm-3m", "property": "dilute substitutional solute", "of": {"solute": "O", "on_the_site_of": "C"}, "method": {"name": "r²SCAN supercell, relaxed in a fixed cell and corrected for its strain", "program": "dft", "known_error": "In pure non-magnetic metals, plain r²SCAN missed 22 measured heats of solution by 0.13 eV on average and up to 0.5, 32 changes of volume by 0.6 Å³ and up to 3.8, with transition metals' the worst, and 18 bindings with a vacancy by 0.07 eV and up to 0.2, and all three heats at saturation were 0.3 to 0.7 eV too high; no compound was checked."}, "notes": ["One atom of O took the place of one of C in a supercell of 50 atoms that repeats every 10.1 Å, and the atoms were relaxed in the fixed cell.", "Only the kinds of vacancy beside the solute were calculated, and the host's commonest may be another.", "The values leave out spin–orbit coupling."], "values": {"replaces": "C", "heat_of_solution_from_its_element_eV": -6.19, "chemical_potential_of_the_replaced_atom_for_that_heat_from_its_element_eV": -2.45, "heat_of_solution_at_saturation_eV": 0.23, "change_of_volume_Å3_per_solute_atom": -5.6, "strongest_binding_with_a_neighbouring_vacancy_eV": 1.08, "that_vacancy_is_of": "Sc"}, "structure": {"cell": {"a": 4.523}, "sites": [["Sc", "3c", 0, 0.5, 0.5], ["Sn", "1a", 0, 0, 0], ["C", "1b", 0.5, 0.5, 0.5]], "relaxed_in": "r²SCAN", "starting_structure": "a calculated one from the Materials Project"}, "ground_state": {"method": "r²SCAN", "program": "dft", "energy_above_hull_meV_per_atom": 0, "magnetic_order": "none"}, "notes_on_the_results": {"notes": ["Its heat of solution on C is −6.19 eV, counted from O₂ molecules, so dissolving it gives off heat. That is for the growth of the host that favours the solute most, with a chemical potential, counted from the element at 0 K, of −2.45 eV for C, in equilibrium with solid Sc₃Sn from the Materials Project. At saturation the heat on C is 0.23 eV, with chemical potentials, counted from the elements at 0 K, of −6.41 eV for O and −2.45 eV for C, in equilibrium with solid Sc₃Sn from the Materials Project, solid Sc₅Sn₃ from the Materials Project and solid Sc₃CO₂ from Alexandria. That heat depends on how stable solid Sc₃CO₂ really is, for which only a predicted structure was used. The higher the heat at saturation, the less dissolves there. The other elements' sites weren't calculated, and may be cheaper.", "Relaxing moves the nearest atoms: 6 Sc by 0.01 Å outwards. The O stays on the site, and as nearest neighbours has 6 Sc at 2.28 Å. By the cell's stress and the host's bulk modulus, each atom of O would shrink the crystal by 5.6 Å³, or 30% of a mean atom's volume. This state has no moments, and no run started with one on the solute.", "Its binding energy with a vacancy of Sc at 2.26 Å is 1.08 eV, so they attract. There the O, which is on C, moves 0.14 Å away from the empty site. That is counted from the solute and the vacancy in cells of their own, with every cell corrected for its strain.", "No site between the atoms was calculated. Each cell was relaxed again after the O, or a lone vacancy's neighbour, had been pushed 0.3 Å off its place, so that no symmetry could hold it. That gained no more than 0.02 eV. A lower form may still have been missed. Zero-point motion and the entropy of vibrations are left out."]}, "run_times": {"this_property": ["Choice of a supercell: 3 s on 16 vCPUs (AMD EPYC).", "r²SCAN single point, 3 runs (5 atoms, 1,800 k-points): 44 s each on 4 vCPUs (AMD EPYC), summing to 2.2 min.", "r²SCAN single point, 6 runs: from 54 s (49 atoms, 3×3×3 k-mesh, spin-polarised) to 3.1 min (49 atoms, 180 k-points) on 16 vCPUs (AMD EPYC), summing to 13 min.", "r²SCAN relaxation in a fixed cell, 9 runs (3×3×3 k-mesh): from 33 s (49 atoms, 5 steps) to 67 s (50 atoms, 4 steps) on 16 vCPUs (AMD EPYC), summing to 7.6 min.", "Together these used 5.6 vCPU-hours.", "Its runs, timed or not, include those on the perfect crystal, but not any shared ones behind its elements' energies and its competing phases."]}}